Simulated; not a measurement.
{"formula": "NiRh4Ir4", "space_group": "I4/mmm", "property": "electric field gradients and quadrupole couplings", "method": {"name": "r²SCAN", "program": "our DFT code", "known_error": "These runs use our DFT code's usual PAW data, as the ground state did."}, "notes": ["The gradients are for atoms at rest. Vzz is the tensor's principal value of largest size. A coupling is the size of eQVzz/h, for the isotope's tabulated quadrupole moment Q (Stone, IAEA, INDC(NDS)-0833, 2021).", "Spin–orbit coupling is left out, which can move the gradients at and beside Ir. In our tests it moved some heavy elements' by next to nothing, and Bi's in Bi₂Se₃ by over half.", "The gradients are those of the magnetic state, whose order, uneven filling of the orbitals or slight distortion can give a site a gradient or an asymmetry that the structure's symmetry forbids. Where it makes a site's atoms differ, the largest is given. An NQR line leaves out the hyperfine field of that order, which would split it."], "caution": "Some of these results are doubtful; see the notes after them.", "structure": {"cell": {"a": 8.046, "c": 3.786}, "sites": [["Ni", "2a", 0, 0, 0], ["Rh", "8i", 0.3301, 0, 0], ["Ir", "8h", 0.334, 0.334, 0]], "relaxed_in": "r²SCAN", "starting_structure": "a calculated one from the Alexandria database"}, "values": {"sites": {"Ni": {"Vzz_1e21_V_per_m2": 0.14, "asymmetry": 0.0, "isotope": "61Ni", "quadrupole_coupling_size_MHz": 0.545, "highest_NQR_line_MHz": 0.273}, "Rh": {"Vzz_1e21_V_per_m2": 1.59, "asymmetry": 0.39}, "Ir": {"Vzz_1e21_V_per_m2": -5.15, "asymmetry": 0.7, "Vzz_axis": "at right angles to c", "isotope": "191Ir", "quadrupole_coupling_size_MHz": 102, "highest_NQR_line_MHz": 54.8}}}, "ground_state": {"method": "r²SCAN", "program": "our DFT code", "energy_above_hull_meV_per_atom": 20, "magnetic_order": "antiferromagnetic", "kind_of_order_is_decided_in_this_method": false}, "notes_on_the_results": {"notes": ["By Löwdin's projections in our DFT code, Ir's d orbitals hold 7.83 electrons, and dxy + dx²−y² − (dxz + dyz)/2 − dz² is −0.01, with z along the axis of Vzz. These counts move charge from anions to cations, so they compare only between sites with like neighbours, and to about 0.03 electron. A positive imbalance makes Vzz more positive, but uneven p orbitals, which aren't counted, often outweigh it.", "The gradient at Ir is less sure than the known error says.", "The gradient at Ni is less sure than the known error says. In our repeats of gradients over 0.3 × 10²¹ V/m² that passed our other checks, our DFT code's and VASP's sizes differed by over a quarter at 17 of 48 sites of Ni, against 4% of the sites of most other elements.", "At Ni and Rh, a coarser mesh of k-points may change the gradient by up to a quarter, or by 0.04 × 10²¹ V/m² where it is small.", "The remaining notes are on the crystal's structure and ground state.", "The magnetic order is undecided, since the lowest states are too close to rank with confidence. DFT often gives a metal weak moments that the real one lacks, so this one's may not be real."]}, "run_times": {"this_property": ["Our DFT code, r²SCAN single point with electric field gradients, 3 runs (18 atoms, 792 k-points, spin-polarised): 55 s to 1.8 min each on 16 vCPUs (Intel Xeon), summing to 3.6 min.", "Our DFT code, r²SCAN search for the lowest filling of the orbitals with electric field gradients (18 atoms, 792 k-points, spin-polarised): 2.7 min on 16 vCPUs (Intel Xeon).", "Our DFT code, r²SCAN single point with electric field gradients on a coarser k-mesh as a check (18 atoms, 350 k-points, spin-polarised): 3.7 min on 4 vCPUs (Intel Xeon).", "Our DFT code, r²SCAN single point (18 atoms, 324 k-points, spin-polarised): 53 s on 16 vCPUs (AMD EPYC).", "Together these used 2.2 vCPU-hours."]}}